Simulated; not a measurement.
{"formula": "KSbS2", "space_group": "C2/c", "property": "phonon spectrum", "method": {"name": "harmonic phonons by finite displacements in r²SCAN+rVV10", "program": "The DFT code for the forces and phonopy 4.13 for the interpolation, with our own scripts for the force constants and sums", "known_error": "In our tests of r²SCAN on insulators without moments, the highest optical frequency at Γ, without any longitudinal shift, was typically 1.3% from the measured one (91 crystals) and the entropy at 298 K 1.2% (62), with nine in ten within about 6 and 4%, but one soft polar mode was 30% too low."}, "notes": ["The force constants are from frozen waves at 6 distinct wavevectors, on a superlattice that is at least 12 Å across. One further wave was calculated apart, and the interpolation doesn't use it.", "The LO–TO splitting is from Born charges and ε∞ found by perturbation theory with r²SCAN.", "The optical frequencies at Γ are without the shift of the longitudinal modes.", "The sums over the modes are given whether or not the crystal survives to each temperature, and leave out anharmonicity and thermal expansion.", "An instability between the calculated wavevectors could be missed, as could a weak one to a uniform strain.", "The Debye temperature is that of a Debye spectrum with the same mean frequency, and can lie far from the usual one, which rests on the sound waves.", "A negative frequency is an imaginary one.", "Wavevectors q are in the reciprocal axes of the conventional cell.", "The values leave out spin–orbit coupling.", "The remaining notes are on the crystal's structure and ground state.", "The gap in r²SCAN+rVV10 is typically 20 to 30% too narrow, by our tests."], "caution": "Some of these results are doubtful; see the notes after them.", "values": {"has_imaginary_modes": false, "highest_frequency_cm-1": 346, "optical_frequencies_at_gamma_cm-1": [52, 57, 62, 76, 110, 112, 113, 113, 118, 136, 178, 182, 194, 210, 215, 219, 228, 295, 298, 327, 331], "highest_longitudinal_frequency_at_gamma_cm-1": 346, "frequencies_at_zone_boundary_cm-1": {"q = (1, 0, 0)": [23, 36, 50, 56, 89, 98, 101, 116, 128, 134, 137, 143, 147, 148, 156, 175, 201, 211, 224, 228, 307, 310, 338, 345], "q = (1/2, 1/2, 1/2)": [27, 49, 53, 54, 76, 84, 104, 107, 110, 112, 138, 139, 156, 157, 187, 197, 203, 211, 232, 234, 309, 312, 331, 342], "q = (1/2, 1/2, 0)": [29, 34, 52, 56, 58, 91, 99, 101, 115, 121, 125, 142, 149, 154, 171, 189, 210, 210, 224, 231, 303, 307, 334, 342], "q = (0, 0, 1/2)": [31, 31, 50, 50, 62, 62, 82, 82, 113, 113, 132, 132, 176, 176, 196, 196, 209, 209, 241, 241, 304, 304, 328, 328], "q = (1, 0, 1/2)": [52, 52, 55, 55, 96, 96, 101, 101, 131, 131, 145, 145, 149, 149, 182, 182, 201, 201, 230, 230, 317, 317, 339, 339]}, "dispersion_cm-1": {"(ζ, 0, 0)": {"ζ = 0": [0, 0, 0, 52, 61, 62, 76, 110, 111, 113, 114, 118, 144, 178, 190, 194, 210, 215, 219, 228, 299, 325, 327, 331], "ζ = 1/4*": [19, 23, 37, 52, 68, 72, 80, 105, 106, 115, 122, 124, 141, 173, 186, 193, 210, 212, 222, 231, 300, 319, 332, 333], "ζ = 1/2*": [32, 38, 51, 52, 81, 89, 91, 103, 112, 120, 121, 130, 144, 162, 176, 189, 208, 210, 225, 233, 303, 313, 335, 338], "ζ = 3/4*": [34, 40, 51, 51, 86, 99, 101, 111, 122, 124, 135, 136, 149, 151, 162, 181, 204, 211, 225, 230, 308, 309, 337, 343], "ζ = 1": [23, 36, 50, 56, 89, 98, 101, 116, 128, 134, 137, 143, 147, 148, 156, 175, 201, 211, 224, 228, 307, 310, 338, 345]}, "(0, ζ, 0)": {"ζ = 0": [0, 0, 0, 52, 57, 62, 76, 111, 113, 113, 118, 118, 136, 178, 182, 194, 211, 215, 228, 228, 295, 299, 327, 346], "ζ = 1/4": [8, 19, 23, 52, 59, 71, 81, 111, 112, 115, 121, 121, 138, 176, 179, 192, 211, 214, 227, 229, 297, 300, 329, 346], "ζ = 1/2*": [11, 29, 42, 52, 70, 89, 91, 108, 114, 115, 129, 130, 142, 169, 172, 186, 209, 213, 224, 229, 301, 305, 333, 346], "ζ = 3/4*": [21, 34, 51, 53, 82, 99, 99, 111, 122, 122, 136, 139, 145, 158, 163, 179, 204, 212, 223, 229, 305, 309, 337, 346], "ζ = 1": [23, 36, 50, 56, 89, 98, 101, 116, 128, 134, 137, 143, 147, 148, 156, 175, 201, 211, 224, 228, 307, 310, 338, 345]}, "(0, 0, ζ)": {"ζ = 0": [0, 0, 0, 52, 61, 62, 76, 110, 111, 113, 115, 118, 178, 179, 194, 210, 215, 219, 228, 268, 299, 299, 327, 331], "ζ = 1/8*": [-8, 18, 30, 53, 60, 63, 77, 104, 109, 114, 116, 120, 178, 178, 195, 197, 216, 223, 228, 268, 299, 300, 327, 332], "ζ = 1/4*": [7, 31, 48, 53, 59, 65, 83, 96, 104, 115, 115, 128, 175, 176, 187, 198, 214, 214, 234, 263, 301, 302, 327, 333], "ζ = 3/8*": [22, 35, 50, 51, 61, 64, 83, 87, 109, 114, 122, 134, 174, 177, 186, 202, 207, 212, 236, 252, 303, 303, 326, 331], "ζ = 1/2": [31, 31, 50, 50, 62, 62, 82, 82, 113, 113, 132, 132, 176, 176, 196, 196, 209, 209, 241, 241, 304, 304, 328, 328]}}, "density_of_states": {"bin_width_cm-1": 20, "percent_of_modes": [1, 5, 11, 4, 8, 11, 9, 5, 7, 8, 6, 8, 0, 0, 0, 8, 6, 3]}, "mean_frequency_cm-1": 162, "mean_frequency_by_element_cm-1": {"K": 120, "Sb": 110, "S": 209}, "debye_temperature_of_the_mean_frequency_K": 311, "widest_gap_cm-1": 27, "branch_groups": [{"branches": 20, "range_cm-1": [0, 268], "kinetic_energy_percent": {"S": 44, "K": 30, "Sb": 26}}, {"branches": 4, "range_cm-1": [295, 346], "kinetic_energy_percent": {"S": 81, "Sb": 19}}], "zero_point_energy_meV_per_atom": 30.1, "vibrational_free_energy_meV_per_atom": {"50 K": 29, "100 K": 24, "200 K": 1, "298 K": -32, "600 K": -176, "1000 K": -427}, "vibrational_entropy_J_per_K_mol_atoms": {"50 K": 5.8, "100 K": 14.4, "200 K": 27.8, "298 K": 36.8, "600 K": 53.7, "1000 K": 66.3}, "isochoric_heat_capacity_J_per_K_mol_atoms": {"50 K": 8.8, "100 K": 16.2, "200 K": 21.8, "298 K": 23.4, "600 K": 24.5, "1000 K": 24.8}, "isochoric_specific_heat_at_298_K_J_per_g_K": 0.416, "mean_on_site_force_constant_N_per_m": {"K": 37, "Sb": 147, "S": 97}, "rms_displacement_along_one_axis_at_298_K_Å": null, "rms_displacement_along_one_axis_at_0_K_Å": null, "rms_displacement_by_axis_at_298_K_Å": null}, "structure": {"cell": {"a": 8.845, "b": 8.908, "c": 6.871, "beta": 122.15}, "sites": [["K", "4e", 0, 0.14, 0.25], ["Sb", "4e", 0, 0.5962, 0.25], ["S", "8f", 0.2037, 0.425, 0.2235]], "relaxed_in": "r²SCAN+rVV10", "starting_structure": "a calculated one from the Materials Project"}, "ground_state": {"method": "r²SCAN+rVV10", "program": "dft", "energy_above_hull_meV_per_atom": 0, "magnetic_order": "none"}, "notes_on_the_results": {"notes": ["No mode is imaginary at the wavevectors that were calculated. Between them the interpolation dips to 8i cm⁻¹ in a few modes, which is probably its own error. Calculated directly at q = (0, 0, 1/6), where it gave 8i, the lowest mode is 11 cm⁻¹. At its other dips, calculated directly, the lowest mode is 8 cm⁻¹ at q = (0, 1/4, 0).", "The zone's boundary is listed only where a wave doubles the cell. The softest mode there has 52% of its kinetic energy on Sb, 32% on S and 15% on K.", "The displacements are unsettled and may be far off, and the sums at 50 to 200 K are less sure than the rest, since they rest on the longest waves, which the interpolation makes too soft.", "The dispersion's lines are in the reciprocal axes of the conventional cell, and run from Γ up to the wave that doubles the primitive cell. A point with * is interpolated, which is least sure for the lowest branches, and can make a real mode imaginary. At ζ = 0 the longitudinal modes have their shift for that direction. Here the interpolation may well make the lowest modes too soft."]}, "run_times": {"this_property": ["r²SCAN+rVV10 single point, 2 runs (8 atoms): 13 s (150 k-points) and 15 s (128 k-points) on 4 vCPUs (AMD EPYC).", "r²SCAN+rVV10 single point, 71 runs: from 8 s (8 atoms, 128 k-points) to 70 s (64 atoms, 20 k-points) on 16 vCPUs (AMD EPYC), summing to 23 min.", "r²SCAN DFPT permittivity and Born charges with their ground state (8 atoms, 75 k-points, further k-points of its own for the field's response): 20 s on 16 vCPUs (AMD EPYC).", "phonopy, phonon spectrum and thermal properties from given force constants (8 atoms): 3 s on 4 vCPUs (AMD EPYC).", "phonopy, phonon density of states from given force constants (8 atoms): 2 s on 4 vCPUs (AMD EPYC).", "phonopy, phonon dispersion from given force constants (8 atoms): 1 s on 4 vCPUs (AMD EPYC).", "Together these used 6.3 vCPU-hours."]}}